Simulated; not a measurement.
{"formula": "Ca2RhN2", "space_group": "I4/mmm", "property": "orbital make-up of the electronic states", "method": {"name": "r²SCAN, with Löwdin's projections of the states", "program": "our DFT code", "known_error": "In our tests on 61 crystals, our DFT code and VASP agreed within 0.05 eV on a centre and 1 point on a share nine times in ten, but another choice of orbitals often changes a share by 10 to 60% of itself, and typically moves a centre by 0.1 eV, or by 0.3 for an early metal's d and 0.7 for a metal's p."}, "notes": ["Our DFT code projects the states on free atoms' orbitals, made orthogonal by Löwdin's method, and our own script averages over energy, so counts and shares are approximate.", "A shell's centre is the mean energy of the middle 80% of its filled states, over all its element's atoms, and its marks are the means around their 10% and 90% points. Its count includes its share of the bonds, so a formally empty shell has one too.", "What a shell has below the lowest energy that is counted, as in the 2s bands of N, O and F, is left out, so its count can be short.", "Energies are from the Fermi level, and states are counted down to −12 eV. A shell may have gaps between its marks, so its centre is a mean and needn't be a level. Weight in a distant band can pull a mark far out, and the centre too.", "Densities of states are of both spins, and are converged to about 5%, except beside narrow peaks and in dips. Those at the Fermi level are averaged over about 0.1 eV, so beside a steep edge they take in its tail.", "The rest of the states lies in shells that aren't named, such as most elements' outer s, or in no orbital, as between the atoms. Most metals' empty p shells aren't projected on, so their neighbours' counts and shares take in part of that weight.", "The empty d shell of Ca is projected on for the shares, and not for the counts.", "The d shell of Ca is wide enough to take in part of the neighbours' states, so its weight at the Fermi level can be too high.", "The remaining notes are on the crystal's structure and ground state.", "r²SCAN can give a metal moments that are too large, or that the real one lacks, and can choose the wrong order."], "caution": "The crystal's structure or ground state is in some doubt; see the notes after the results.", "values": {"filled_shells": {"Rh 4d": {"electrons_per_atom": 7.8, "centre_eV": -2.91, "lower_mark_eV": -5.0, "upper_mark_eV": -0.8}, "N 2p": {"electrons_per_atom": 4.4, "centre_eV": -2.99, "lower_mark_eV": -5.1, "upper_mark_eV": -1.2}}, "states_at_the_fermi_level_per_eV_per_atom": 0.56, "mean_states_per_eV_per_atom_in_ranges_from_the_fermi_level": {"−1.5 to 0 eV": 0.39, "−0.3 to 0 eV": 0.58, "0 to 0.3 eV": 0.51, "0 to 1.5 eV": 0.4}, "shares_at_the_fermi_level_percent": {"Rh 4d": 41, "N 2p": 39, "Ca 3d": 14, "the rest": 6}, "states_at_the_fermi_level_per_eV_per_atom_of_its_element": {"Ca 3d": 0.2, "Rh 4d": 1.14, "N 2p": 0.54}}, "structure": {"cell": {"a": 3.581, "c": 12.352}, "sites": [["Ca", "4e", 0, 0, 0.3491], ["Rh", "2a", 0, 0, 0], ["N", "4e", 0, 0, 0.1507]], "relaxed_in": "r²SCAN", "starting_structure": "a calculated one, made by putting other elements into a structure from the Materials Project or the Crystallography Open Database and relaxing it with the learned potential PET-OMat"}, "ground_state": {"method": "r²SCAN", "program": "our DFT code", "energy_above_hull_meV_per_atom": 55, "magnetic_order": "antiferromagnetic"}, "notes_on_the_results": {"notes": ["Within 1.5 eV of the Fermi level the density of states, per eV and atom and averaged over about 0.1 eV, is highest (0.68) at the lower end of that range. Within 1.5 eV of the Fermi level it is lowest (0.007) at +1.45 eV.", "The remaining notes are on the crystal's structure and ground state.", "The Rh ions lie on a symmetry axis and, by a rough count from the net moment, may have their d level partly filled. Uniform strains that split it led to no clearly lower state, but no run started from a Jahn–Teller distortion that alternates from ion to ion. So r²SCAN could have missed a gap that needs such a distortion, or an order of the orbitals or charges.", "The ground state leaves out spin–orbit coupling, which is strong on Rh, and can change or remove the moments, and with them the order and any gap."]}, "run_times": {"this_property": ["Our DFT code, r²SCAN single point with density of states, 2 runs (10 atoms, 300 k-points, 1,944-point k-mesh for the density of states, spin-polarised): 21 to 30 s each on 16 vCPUs (AMD EPYC).", "Of these, the runs added for the analysis of the shells (methods run: r²SCAN) used 8.0 vCPU-minutes.", "Of these, the runs added for the analysis of the Fermi level (methods run: r²SCAN) used 5.6 vCPU-minutes.", "A calculation may also rest on runs that weren't added for it."]}}